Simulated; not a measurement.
{"formula": "Nd3IrO7", "space_group": "P2_1/c", "property": "band gap", "method": {"name": "HSE06, without phonons or spin–orbit coupling", "program": "our DFT code", "known_error": "In our one test on a magnet of a 4d or 5d metal HSE06's gap was about 2 eV wider than the measured one, and in 44 magnetic insulators of 3d metals it missed by 0.7 eV on average."}, "notes": ["The least direct gap is taken within one spin.", "Real 4f levels can lie within the gap, and absorb light below it.", "Spin–orbit coupling, which is left out, may change this gap.", "An atomic sphere holds only a third to three quarters of a 4d or 5d ion's spin.", "Coordinates of k are in the reciprocal axes of the conventional cell.", "The remaining notes are on the crystal's structure and ground state.", "Nd is calculated as trivalent, with its 4f electrons held in the core, so their moment and levels are left out. Its PAW file is pslibrary's, regenerated with an added f projector that was set by agreement with VASP.", "The ground state's values with spin–orbit coupling are our DFT code's without it, plus the changes that VASP finds in r²SCAN, since our DFT code can't add it with our PAW files that hold 4f electrons in the core.", "The magnetic orders were compared without spin–orbit coupling, which is strong on Ir, and can change which is lowest.", "r²SCAN can choose the wrong magnetic order, or give one to a crystal that really has none."], "caution": "The crystal's structure or ground state is in some doubt; see the notes after the results.", "structure": {"cell": {"a": 6.646, "b": 7.492, "c": 13.227, "beta": 110.95}, "sites": [["Nd", "4e", 0.0282, 0.2446, 0.2915], ["Nd", "4e", 0.4117, 0.7413, 0.485], ["Nd", "4e", 0.4695, 0.0008, 0.745], ["Ir", "2a", 0, 0, 0], ["Ir", "2c", 0, 0, 0.5], ["O", "4e", 0.0213, 0.5473, 0.3627], ["O", "4e", 0.0809, 0.0408, 0.661], ["O", "4e", 0.0909, 0.7497, 0.549], ["O", "4e", 0.2935, 0.0411, 0.5158], ["O", "4e", 0.326, 0.0397, 0.054], ["O", "4e", 0.3381, 0.7248, 0.8017], ["O", "4e", 0.3927, 0.236, 0.3299]], "relaxed_in": "r²SCAN", "starting_structure": "a calculated one from the Materials Project"}, "values": {"band_gap_eV": 1.85, "gap_type": "indirect", "valence_top_at": "zone-boundary point k = (0.5, 0, 0)", "conduction_bottom_at": "Γ", "least_direct_gap_eV": 1.91, "least_direct_gap_at": "Γ", "band_gap_with_spin_orbit_eV": null, "sizes_of_the_largest_moments_within_atomic_spheres_μB": {"Ir": 0.87, "O": 0.25}}, "ground_state": {"method": "r²SCAN", "program": "our DFT code", "energy_above_hull_meV_per_atom": 0, "band_gap_eV": 0.65, "band_gap_with_spin_orbit_eV": 0.52, "magnetic_order_without_4f_moments": "ferrimagnetic"}, "notes_on_the_results": {"notes": ["Both edges belong to the spin of the positive moments.", "HSE06 with spin–orbit coupling isn't set up here for magnets. The change that the coupling makes in VASP's r²SCAN would leave a gap of 1.72 eV, but what it does to this partly filled shell there needn't hold in HSE06.", "The remaining notes are on the crystal's structure and ground state.", "Its opposed Ir moments are equal, as in an antiferromagnet, and it counts as ferrimagnetic only because no symmetry relates their sites.", "The ground state's band edges weren't searched for again with spin–orbit coupling, so its gap with that may be too wide.", "By the formula's charges, its Ir has four 5d electrons, and in an octahedron spin–orbit coupling usually leaves such an ion with no moment (J = 0). So the real crystal may well have no moments on Ir, and no order of them. In our tests K₂OsBr₆ and Ba₂YIrO₆ kept their moments even with the coupling, though both are really non-magnetic (Warzanowski et al., doi:10.1103/PhysRevB.108.125120, 2023; and Hammerath et al., arXiv:1707.06027, 2017)."]}, "run_times": {"this_property": ["Our DFT code, HSE06 single point with band energies (44 atoms, 18 k-points, bands at 9 k-points, spin-polarised): 31 min on 32 vCPUs (AMD EPYC)."]}}